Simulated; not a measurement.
{"title": "HBr splitting its H–Br bond, from starts over Zr and N, on bare ZrN(100)", "sort": "an etchant's dissociation", "process": "chemical etching, by neutral molecules or atoms in a vacuum, with no ions, light or solvent", "equation": "the surface + HBr(g) → Br (on 1 Zr) + H (on 1 N)", "notation": "A star marks an atom that is bound to the rest of the solid, a dot a dangling bond, and (g) one molecule or atom in the gas.", "surface": "bare ZrN(100).", "molecules": ["HBr, hydrogen bromide"], "series": [{"series": "A molecule parts over two of the surface's atoms (the proton's relay: none; the surface: bare ZrN(100); the atoms to which its halves are drawn: Zr and N)", "what_changes": "the etchant", "here": "HBr"}, {"series": "A molecule parts over two of the surface's atoms (the etchant: HBr; the proton's relay: none; the atoms to which its halves are drawn: a cation and N)", "what_changes": "the surface and its site", "here": "bare ZrN(100); Zr and N"}], "method": {"slab": "The slab was cut from the bulk crystal, with 4 atomic layers. The lowest 2 are held at the bulk's places. For this record DFT relaxed all but the 52 held atoms of the slab's 104 (Zr₅₂N₅₂), in a periodic cell of 11.67 by 11.67 Å at 90° (1.36 nm²) that is 25 Å high.", "dft": "Plane-wave PAW DFT, with a cutoff of 510 eV (around which the plane waves fade out), a 3×3 mesh of k-points centred on Γ, Gaussian smearing of 0.2 eV and a dipole correction. Each gas is one molecule in a box, at the same cutoff. Structures were converged on r²SCAN+rVV10's own forces, to 0.03 eV/Å unless a doubt says otherwise, by our optimiser, in which a learned potential only chooses the next point. Each energy is then a single point with a search for lower electronic states, magnetic ones included. The values in rev-vdW-DF2 and RPBE are such single points on r²SCAN+rVV10's structures, and not those methods' own minima or saddles. RPBE has no dispersion term, so can put a state that dispersion binds, as it does a large adsorbed molecule, far too high.", "search": "Paths were searched with the potential PET-MAD (PET-MAD-S 1.6, learned from r²SCAN without spin), with D3(BJ) added. From 4 choices of reacting atoms it relaxed 80 poses with the bonds half made, tried to climb from 4 of them to saddles, and drove the bonds from 10 other starts, and found 10 paths, repeats included. One of the lowest paths was then tried in DFT. A lower path, or another reaction altogether, may exist. Any barrier between the gas and the path's start wasn't searched for in DFT. Beside those counts, a second search from 24 new starts, with another learned potential, offered DFT no further path.", "zero_point_terms": "They are harmonic, from the vibrations of 12 atoms at and around the reacting bonds, with all the others held."}, "known_errors": ["This sort of step hasn't been checked against measurements. Where 17 saddles from the same search were set against experiments, mostly for small molecules on silicon and metals, r²SCAN+rVV10's energy from the gas was off by 0.38 eV on average (70% of their mean size), and too low in 16. In a related check of 14 measured bonds of H, O, Cl and I atoms to metals, r²SCAN+rVV10 overbound by a mean 12% (28% in the four with a halogen), where RPBE erred by 5%.", "In a random 44 steps with a whole barrier, a harder search from another seed moved that by a mean 0.04 eV (3%), and lowered no highest saddle by over 0.05 eV, but in two it found only a barrier 0.3 or 0.5 eV (5 or 48%) higher. Of eight with a partial or stray path, it lowered one by 1.05 eV (75% of those barriers' mean). Of 11 with no barrier, it gave a saddle in one. ", "Energies are electronic ones, extrapolated to no smearing, with no zero-point, thermal or entropy terms and no spin–orbit coupling. They hold for this slab and coverage, and the slab's size wasn't varied for this case."], "doubts": ["Some of these results are doubtful; see the notes after them."], "reacting_bonds": {"mechanism_searched": "The molecule's Br is drawn towards Zr, but may end elsewhere. Its H is drawn towards N, but may end elsewhere.", "site_and_mechanism": "over two bonded atoms", "bonds_to_break": ["Br105–H106"], "pairs_that_the_search_drew_together": ["Zr79–Br105", "N92–H106"]}, "outcome": "No barrier was found along this path. DFT followed it downhill to the reacted state. It starts 0.27 eV below the reactants apart, with the gas's nearest atom 2.8 Å from one of the surface's.", "values": [{"quantity": "barrier from the path's start to its end", "definition": "No saddle was found, in r²SCAN+rVV10. The other methods didn't test that.", "eV": {"r²SCAN+rVV10": 0.0}}, {"quantity": "reaction energy", "definition": "The energy of the path's end less that of the reactants apart. It's negative where the step releases energy. The product is the minimum in which this path ends, and may not be the lowest.", "eV": {"r²SCAN+rVV10": -2.1, "rev-vdW-DF2": -1.8, "RPBE": -1.39}, "agreement": "The slab's 2 methods with dispersion agree on the sign, and span 0.30 eV, or 14% of r²SCAN+rVV10's value. RPBE, without dispersion, has the same sign as r²SCAN+rVV10.", "zero_point_term_to_add_eV": {"r²SCAN+rVV10": 0.13}}], "states": {"about": "All of these are r²SCAN+rVV10's, unless a key names another method. An atom's number is its place in the cell, and a bonded neighbour is any atom within about 1.3 times the sum of the covalent radii, which at a saddle can be a mere contact. Energies count from the surface before the step, with any arriving gas far away. Stiff vibrations are the harmonic ones above 1300 cm⁻¹, of the atoms around the reacting bonds alone. Where a molecule has no bound empty level, its LUMO is a state of its box. A d band's centre is taken from 10 eV below the Fermi level to 5 eV above. The dipole is the whole cell's, and is positive where its positive end is on top.", "in_order": [{"state": "the surface before the step", "is": "a minimum", "bonded_neighbours_Å": {"Zr79": "N66 2.17, N92 2.29, N104 2.29, N102 2.29, N101 2.29", "N92": "Zr80 2.29, Zr83 2.29, Zr84 2.29, Zr79 2.29, Zr58 2.34"}, "bader_charges_e": {"Zr79": 1.99, "N92": -1.93}, "work_function_eV": 2.3, "d_band_centres_from_the_fermi_level_eV": {"Zr79": 0.78}, "dipole_e_Å": 0.32}, {"state": "the arriving gas", "is": "a molecule of HBr", "lengths_Å": {"Br105–H106": 1.42}, "stiff_vibrations_per_cm": [2637], "bonded_neighbours_Å": {"Br105": "H106 1.42", "H106": "Br105 1.42"}, "bader_charges_e": {"Br105": -0.13, "H106": 0.13}, "homo_lumo_gap_eV": {"r²SCAN+rVV10": 6.8}}, {"state": "the path's start", "is": "no minimum, but the point from which DFT's free relaxation began, as the potential's search placed it", "energy_eV": -0.27, "lengths_Å": {"Br105–H106": 1.44, "Zr79–Br105": 4.5, "N92–H106": 2.75}}, {"state": "the path's end", "is": "a minimum", "energy_eV": -2.1, "lengths_Å": {"Br105–H106": 2.46, "Zr79–Br105": 2.73, "N92–H106": 1.04}, "stiff_vibrations_per_cm": [3190], "bonded_neighbours_Å": {"Zr79": "N101 2.18, N66 2.27, N102 2.30, N104 2.31, N92 2.45, Br105 2.73", "N92": "H106 1.04, Zr84 2.36, Zr58 2.38, Zr80 2.39, Zr83 2.39, Zr79 2.45", "Br105": "Zr79 2.73", "H106": "N92 1.04"}, "bader_charges_e": {"Zr79": 2.12, "N92": -1.8, "Br105": -0.76, "H106": 0.37, "sum over the atoms from the gas": -0.39}, "work_function_eV": 3.01, "dipole_e_Å": -0.24}]}, "structures": {"about": "Positions in Å of the reacting groups and the atoms that hold them, with the vacuum along +z. The minima and saddles are r²SCAN+rVV10's. The slab is periodic in its plane, so two bonded atoms may be printed a cell apart.", "the path's start": "Zr58 12.12 9.42 10.59; N66 9.87 8.98 10.61; Zr79 9.87 8.98 12.78; Zr80 11.67 11.67 12.78; Zr83 12.57 7.18 12.78; Zr84 14.36 9.87 12.78; N92 12.12 9.43 12.97; N101 7.63 8.53 12.91; N102 9.42 11.22 12.92; N104 10.32 6.73 12.92; Br105 11.26 9.36 17.05; H106 11.76 9.40 15.70", "the path's end": "Zr58 12.11 9.42 10.59; N66 9.88 8.98 10.64; Zr79 9.76 8.96 12.91; Zr80 11.66 11.77 12.77; Zr83 12.59 7.09 12.77; Zr84 14.47 9.89 12.77; N92 12.16 9.43 12.98; N101 7.62 8.52 12.91; N102 9.42 11.23 12.86; N104 10.33 6.72 12.86; Br105 10.14 9.03 15.61; H106 11.96 9.40 13.99"}, "notes_on_the_results": {"doubts": ["The program warned of the electronic state or energy of the path's start (density in vacuum)."]}, "run_times": ["search for the step's paths with the learned potential PET-MAD and D3(BJ) (106 atoms): 245 s on 16 vCPUs (Intel Xeon).", "starts for a second search with the learned potential PET-MAD and D3(BJ) (106 atoms): 150 s on 8 vCPUs (Intel Xeon).", "searches for saddles and their ends with a learned potential, and not DFT (106 atoms): 5 s on one shared H100.", "r²SCAN+rVV10 relaxation, with the learned potential PET-MAD choosing the steps (104 atoms): 282 s on 16 vCPUs (Intel Xeon).", "r²SCAN+rVV10 single point, with a search for lower electronic states, 3 runs (104 to 106 atoms): 1,610 to 1,793 s each on 16 vCPUs (AMD EPYC 9755, Intel Xeon).", "r²SCAN+rVV10 relaxation of a molecule in the DFT code, with the learned potential PET-MAD choosing the steps (2 atoms): 11 s on 8 vCPUs (AMD EPYC).", "r²SCAN+rVV10 single point of a molecule in the DFT code, with a search for lower electronic states (2 atoms): 13 s on 8 vCPUs (AMD EPYC).", "r²SCAN+rVV10 search for saddles and their ends in the DFT code, with the learned potential PET-MAD choosing the steps (106 atoms): 759 s on 16 vCPUs (AMD EPYC).", "rev-vdW-DF2 single point of a molecule in the DFT code, with a search for lower electronic states (2 atoms): 11 s on 8 vCPUs (AMD EPYC).", "RPBE single point of a molecule in the DFT code, with a search for lower electronic states (2 atoms): 6 s on 8 vCPUs (AMD EPYC).", "rev-vdW-DF2 single point, with a search for lower electronic states, 2 runs (104 to 106 atoms): 596 to 1,020 s each on 16 vCPUs (AMD EPYC, Intel Xeon).", "RPBE single point, with a search for lower electronic states, 2 runs (104 to 106 atoms): 436 to 1,661 s each on 16 vCPUs (AMD EPYC, Intel Xeon).", "r²SCAN+rVV10 force constants by finite differences in the DFT code, 2 runs (104 to 106 atoms): 2,800 to 2,843 s each on 16 vCPUs (AMD EPYC).", "r²SCAN+rVV10 force constants by finite differences in the DFT code (2 atoms): 19 s on 8 vCPUs (AMD EPYC)."]}